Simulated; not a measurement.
{"formula": "MgAg2Zn3", "space_group": "Fmmm", "property": "relaxed structure and formation energy", "method": {"name": "r²SCAN", "program": "dft", "known_error": "On alloys and other crystals with few anions or none in our tests, it missed measured formation enthalpies by 0.05 eV per atom and volumes by 1.5% on average. Its competing phases and elements may have used any of our builds. Put on one zero, their energies agreed within 0.13 meV per atom in nine of ten, but about one magnetic run in fifty ended in another state."}, "notes": ["A learned potential took the relaxation's first steps, and DFT finished it. No distortion of lower symmetry was looked for, except any that an order of spins or orbitals brings, so the crystal may be unstable against one.", "The hull is built from a list of measured and predicted phases of these elements, in the same method. Most of those were relaxed by a learned potential and then loosely by DFT, which in a few left the potential's cell as it was.", "In our tests the cohesive energies of 22 transition metals missed by 0.4 eV per atom on average, and a compound carries its elements' errors in proportion.", "The states at the Fermi level are averaged over about 0.1 eV.", "A label such as Ag1 counts that element's sites, in the structure's order.", "The formation energy is relative to hcp Mg, fcc Ag and hcp Zn.", "Our list of phases has no other structure of this formula, so none was compared."], "structure": {"cell": {"a": 5.539, "b": 8.925, "c": 15.548}, "sites": [["Mg", "8i", 0, 0, 0.1674], ["Ag", "8f", 0.25, 0.25, 0.25], ["Ag", "8g", 0.2484, 0, 0], ["Zn", "8i", 0, 0, 0.3375], ["Zn", "16m", 0, 0.2402, 0.4188]], "relaxed_in": "r²SCAN", "before_relaxation": {"source": "a calculated one from the Alexandria database", "space_group": "Fmmm", "cell": {"a": 5.655, "b": 8.917, "c": 15.884}, "sites": [["Mg", "8i", 0, 0, 0.1666], ["Ag", "8f", 0.25, 0.25, 0.25], ["Ag", "8g", 0.2473, 0, 0], ["Zn", "8i", 0, 0, 0.3353], ["Zn", "16m", 0, 0.2402, 0.4191]]}}, "values": {"formation_energy_eV_per_atom": -0.018, "energy_above_hull_meV_per_atom": 95, "cohesive_energy_eV_per_atom": 2.0, "band_gap_eV": 0.0, "states_at_fermi_level_per_eV_per_atom": 0.21, "unenhanced_sommerfeld_coefficient_mJ_per_K2_per_mol_of_atoms": 0.49, "density_g_per_cm3": 7.54, "volume_Å3_per_atom": 16.01, "magnetic_order": "none", "dimensions_of_bonding": 3, "is_polar": false, "nearest_neighbours_Å": {"Zn–Zn": 2.49, "Mg–Zn": 2.64, "Ag–Ag": 2.75}, "neighbours": {"Mg": "5 Zn (1 at 2.64, 2 at 2.68 and 2 at 2.77 Å) and 6 Ag (4 at 2.92 and 2 at 2.94 Å)", "Ag1": "2 Ag at 2.77 Å, 4 Mg at 2.92 Å and 8 Zn (4 at 2.96 and 4 at 2.97 Å)", "Ag2": "2 Ag at 2.75 and 2.79 Å, 10 Zn (4 at 2.85, 2 at 2.89 and 4 at 2.98 Å) and 2 Mg at 2.94 Å", "Zn1": "2 Zn at 2.49 Å, 3 Mg (1 at 2.64 and 2 at 2.77 Å) and 6 Ag (2 at 2.89 and 4 at 2.96 Å)", "Zn2": "4 Zn (1 at 2.49, 1 at 2.53 and 2 at 2.77 Å), 1 Mg at 2.68 Å and 6 Ag (2 at 2.85, 2 at 2.97 and 2 at 2.98 Å)"}, "shortest_distances_of_other_pairs_Å": {"Mg–Mg": 3.78}, "lowest_mixture_of_other_formulas": [{"formula": "Ag6Zn7", "space_group": "R-3m", "share_of_atoms": 0.5, "formation_energy_eV_per_atom": -0.052, "structure_is_from": "Alexandria"}, {"formula": "Mg2AgZn3", "space_group": "R-3m", "share_of_atoms": 0.385, "formation_energy_eV_per_atom": -0.176, "structure_is_from": "Alexandria"}, {"formula": "MgAgZn", "space_group": "Imma", "share_of_atoms": 0.115, "formation_energy_eV_per_atom": -0.17, "structure_is_by_analogy": true}], "energy_above_that_mixture_meV_per_atom": 95}, "notes_on_the_results": {"notes": ["No lower state came from starting with parallel spins."]}, "run_times": {"relaxation_and_ground_state": ["The learned potential PET-MAD, first guess at the structure, which DFT may not use (12 atoms): 14 s on 4 vCPUs (AMD EPYC).", "r²SCAN single point, 4 runs (12 atoms): from 13 s (192 k-points, light settings) to 30 s (192 k-points, spin-polarised, light settings) on 4 vCPUs (Intel Xeon), summing to 88 s.", "r²SCAN single point (12 atoms, 480 k-points): 13 s on 16 vCPUs (Intel Xeon).", "r²SCAN relaxation, 2 runs (12 atoms, 5 steps): 17 s (245 k-points) and 34 s (480 k-points) on 16 vCPUs (Intel Xeon).", "r²SCAN single point with band energies (12 atoms, 240 k-points, bands at 188 k-points): 23 s on 16 vCPUs (Intel Xeon).", "Together these used 30 vCPU-minutes."]}}